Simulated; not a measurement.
{"reaction": "WEt5 → WEt4 + Et", "what": "Loss of Et from pentaethyltungsten as a radical, in the gas", "ligands": {"Et": "ethyl"}, "about": "Each species is calculated as one uncharged molecule in vacuum, in its lowest form found, whatever its form in a real solid, liquid or vapour. Molecules are chosen to fill series, and some have never been made.", "series": ["Loss of Et from MEt5 as a radical, in the gas", "Loss of X from WX5 as a radical, in the gas"], "method": {"program": "The DFT code, in Gaussian basis sets, with all electrons and scalar relativity (X2C).", "structures": "Shapes, conformers and spins were searched with the learned potential OrbMol-v2. The lowest few of each spin were then relaxed in PBE0-D3(BJ), which also gave the harmonic vibrations. That used x2c-TZVPPall on C and H, and the energies' basis on other atoms.", "energies": "Single points on those structures, each with a search for lower electronic states, in x2c-TZVPPall (quadruple zeta from K on) with added diffuse functions, and with no counterpoise correction. Open shells are unrestricted, and so is a singlet where that lowers it. Each species has the spin that is lowest in ωB97M-V, which is the main method. ωB97M(2) is a double hybrid. Its second-order term can fail badly for a partly filled d shell, above all in the first row.", "thermal_terms": "An ideal gas at 1 bar, of rigid rotors with PBE0-D3(BJ)'s unscaled harmonic vibrations. The entropy of modes under about 100 cm⁻¹ is damped by Grimme's formula. Only one conformer counts, so entropies and free energies of floppy molecules are rough. All the methods share these terms, and the spin–orbit shift.", "charges_and_bond_orders": "Intrinsic charges and spin populations come from the DFT code's own form of intrinsic atomic orbitals, and bond orders are Wiberg–Mayer indices in similar orbitals.", "spin_orbit_coupling": "Its shift is that of self-consistent two-component PBE0, in a triple-zeta basis with spin–orbit core potentials on heavy atoms. A light degenerate radical has its first-order lowering instead, and a free F, Cl or Br atom has its hydride's shift plus that lowering (an atom's from the DFT code's built-in PBE atom)."}, "check_against_measurements": "On 30 measured transition metals' bond enthalpies (nearly all to F, Cl or methyl, and none of them to Zr or Hf), ωB97M-V is off by a mean of 18 kJ/mol (4.8%), and passes the marks that were set beforehand. Its changes between like molecules are 23% off, and 47 of the 49 clear ones have the right sign. The other methods' mean errors are PBE0-D3(BJ) 3.7%, r²SCAN-D4 6.2%, ωB97M(2) 5.3%, CCSD(T) 3.8% on 25. CCSD(T)'s leaves out 1 case with a free Cu atom or opposed spins, withheld by a rule made after this check showed that such values can be far off.", "check_of_the_search": "Of 139 random reactions that were searched again, with 2.5 times the effort and other random starts, 0 of 263 species and 2 of 32 saddles came out over 4 kJ/mol lower. The largest fall in a barrier was 41 kJ/mol (13%). The reaction enthalpies moved by a mean of 0.1 kJ/mol (0.04%). That leaves out 1 whose repeat hadn't ended.", "products_less_reactants": {"enthalpy_at_298_K_kJ_per_mol": {"ωB97M-V": 155.8, "PBE0-D3(BJ)": 148.7, "r²SCAN-D4": 137.2, "ωB97M(2)": 177.5}, "agreement": "The 4 values agree on its sign. They span 40 kJ/mol, or 26% of ωB97M-V's.", "no_value": {"CCSD(T)": "A run failed, or lacked memory."}, "its_parts_kJ_per_mol": {"ωB97M-V electronic energy": 172.0, "spin–orbit shift": 0.2, "PBE0-D3(BJ) zero-point energy": -23.5, "heating to 298 K": 7.1}, "PBE0-D3(BJ)_entropy_at_298_K_J_per_mol_K": 207, "ωB97M-V_Gibbs_energy_at_1_bar_kJ_per_mol": {"298 K": 94, "500 K": 53, "700 K": 14}, "D3(BJ)_dispersion's_part_of_PBE0's_value_kJ_per_mol": 25.9}, "the_broken_bond_in_PBE0-D3(BJ)": {"ligand": "Et", "distances_Å": {"W–C": 2.153}, "bond_order": 0.85, "relaxed_force_constant_N_per_m": 209, "ligand's_intrinsic_charge_e": -0.18, "ligand's_Bader_charge_e": -0.32, "electronic_energy_to_part_the_unrelaxed_fragments_kJ_per_mol": 275, "their_relaxation_afterwards_kJ_per_mol": {"the rest": -78, "the ligand": -32}}, "ceilings_on_the_rate": {"method": "A rough ceiling, as no path was searched: the equilibrium constant, times the rate at which the two products would rejoin if every collision of hard spheres 5 Å across did so, and at most kT/h. A barrier to rejoining, a change of spin or the need to line up makes the real rate lower, perhaps by powers of ten. It's the forward rate alone, in the high-pressure limit, so a small molecule at a reactor's pressure can be far slower, and a surface far faster. The rates aren't checked against measurements, and an error of 10 kJ/mol changes one 8-fold at 300 °C. The methods share their entropies, whose error can be tenfold too, and isn't in the spread.", "200 °C": {"log10_of_the_rate_per_s": {"ωB97M-V": 3.4, "PBE0-D3(BJ)": 4.2, "r²SCAN-D4": 5.4, "ωB97M(2)": 1.0}, "spread_across_methods_in_powers_of_ten": 4.4, "in_ωB97M-V": {"set_by": "the products' parting", "ΔH_kJ_per_mol": 156, "log10_of_the_prefactor_of_exp(−ΔH/RT)_per_s": 20.6}}, "300 °C": {"log10_of_the_rate_per_s": {"ωB97M-V": 6.3, "PBE0-D3(BJ)": 6.9, "r²SCAN-D4": 8.0, "ωB97M(2)": 4.3}, "spread_across_methods_in_powers_of_ten": 3.7, "in_ωB97M-V": {"set_by": "the products' parting", "ΔH_kJ_per_mol": 156, "log10_of_the_prefactor_of_exp(−ΔH/RT)_per_s": 20.5}}, "400 °C": {"log10_of_the_rate_per_s": {"ωB97M-V": 8.3, "PBE0-D3(BJ)": 8.9, "r²SCAN-D4": 9.7, "ωB97M(2)": 6.6}, "spread_across_methods_in_powers_of_ten": 3.1, "in_ωB97M-V": {"set_by": "the products' parting", "ΔH_kJ_per_mol": 155, "log10_of_the_prefactor_of_exp(−ΔH/RT)_per_s": 20.3}}}, "species": [{"species": "WEt5", "name": "pentaethyltungsten", "formula": "C10H25W", "spin": "doublet", "⟨S²⟩_in_ωB97M-V": 0.757, "starts_relaxed": {"by the learned potential": 40, "by DFT, until clearly higher": 3}, "in_PBE0-D3(BJ)": {"bonds_to_the_centre": [{"ligand": "Et", "count": 1, "distances_Å": {"W–C": 2.153}, "bond_order": 0.85, "relaxed_force_constant_N_per_m": 209, "ligand's_intrinsic_charge_e": -0.18}, {"ligand": "Et", "count": 4, "distances_Å": {"W–C": 2.123}, "bond_order": 0.89, "relaxed_force_constant_N_per_m": 204, "ligand's_intrinsic_charge_e": -0.25}], "angles_degrees": {"C–W–C": [78, 86, 87, 103, 109, 110, 124, 132, 141]}, "centre's_charge_e": {"intrinsic": 1.25, "Bader": 1.89}, "centre's_intrinsic_spin_population": 1.07, "dipole_moment_D": 1.43, "highest_filled_level_eV": -4.95, "orbital_gap_eV": 3.78, "zero_point_energy_kJ_per_mol": 847.6, "entropy_at_298_K_J_per_mol_K": 580, "strongest_harmonic_infrared_bands_[cm⁻¹,km/mol]": [[2942, 54], [3031, 180], [3079, 58], [3096, 57], [3116, 65]], "atoms_Å": "W 0.000 0.000 0.000; C 2.451 -0.513 -0.771; C 1.902 -0.807 0.606; H 1.708 0.027 -1.415; H 3.311 0.158 -0.761; H 2.696 -1.410 -1.339; H 2.420 -0.255 1.387; H 1.926 -1.868 0.845; C -0.678 -2.809 1.350; C -0.394 -2.086 0.048; H -0.889 -3.872 1.194; H 0.181 -2.748 2.024; H -1.533 -2.381 1.876; H 0.394 -2.617 -0.502; H -1.291 -2.096 -0.598; C 0.673 1.482 2.746; C 0.757 1.559 1.232; H 1.101 2.367 3.227; H -0.358 1.391 3.090; H 1.222 0.615 3.123; H 1.787 1.791 0.932; H 0.128 2.389 0.863; C -3.104 -0.338 0.448; C -1.835 0.271 1.037; H -3.076 -1.429 0.454; H -3.264 -0.027 -0.589; H -3.994 -0.035 1.009; H -1.977 1.354 1.159; H -1.676 -0.110 2.054; C -0.362 -0.170 -3.121; C -0.415 0.776 -1.928; H -0.747 0.301 -4.029; H -0.953 -1.072 -2.947; H 0.661 -0.491 -3.331; H 0.181 1.676 -2.121; H -1.448 1.126 -1.772"}}, {"species": "WEt4", "name": "tetraethyltungsten", "formula": "C8H20W", "spin": "triplet", "⟨S²⟩_in_ωB97M-V": 2.012, "spins_tried": ["singlet", "triplet"], "electronic_energies_of_other_low_spins_over_this_one_kJ_per_mol": {"broken-symmetry singlet (a mixture of spins, with ⟨S²⟩ = 1.00 in ωB97M-V)": {"ωB97M-V": 35.1, "PBE0-D3(BJ)": 36.9, "r²SCAN-D4": 41.8, "ωB97M(2)": 32.7}}, "starts_relaxed": {"by the learned potential": 46, "by DFT, until clearly higher": 6}, "in_PBE0-D3(BJ)": {"bonds_to_the_centre": [{"ligand": "Et", "count": 4, "distances_Å": {"W–C": 2.096}, "bond_order": 0.92, "relaxed_force_constant_N_per_m": 234, "ligand's_intrinsic_charge_e": -0.29}], "angles_degrees": {"C–W–C": [109, 110]}, "centre's_charge_e": {"intrinsic": 1.17, "Bader": 1.71}, "centre's_intrinsic_spin_population": 2.03, "dipole_moment_D": 0.0, "highest_filled_level_eV": -4.93, "orbital_gap_eV": 4.03, "zero_point_energy_kJ_per_mol": 668.3, "entropy_at_298_K_J_per_mol_K": 532, "strongest_harmonic_infrared_bands_[cm⁻¹,km/mol]": [[499, 76], [2973, 71], [3025, 191], [3087, 108], [3101, 102]], "atoms_Å": "W 0.000 0.000 0.000; C -1.371 2.719 -0.077; C -1.579 1.301 0.454; H -0.469 3.176 0.339; H -2.208 3.379 0.171; H -1.268 2.728 -1.165; H -2.506 0.874 0.041; H -1.714 1.321 1.546; C -1.010 -0.611 -2.807; C 0.237 -0.108 -2.080; H -1.291 -1.614 -2.475; H -1.868 0.043 -2.631; H -0.863 -0.661 -3.891; H 1.094 -0.763 -2.299; H 0.515 0.890 -2.451; C 0.672 -2.928 0.496; C -0.431 -1.904 0.763; H 1.620 -2.622 0.945; H 0.847 -3.059 -0.575; H 0.427 -3.913 0.904; H -0.607 -1.810 1.846; H -1.383 -2.249 0.329; C 1.709 0.812 2.387; C 1.773 0.711 0.864; H 1.516 -0.162 2.845; H 2.644 1.187 2.815; H 0.914 1.488 2.712; H 2.002 1.695 0.427; H 2.597 0.046 0.562"}}, {"species": "Et", "name": "ethyl radical", "formula": "C2H5", "smiles": "[CH2]C", "spin": "doublet", "⟨S²⟩_in_ωB97M-V": 0.753}], "run_times": ["search over shapes, conformers and spins, with the learned potential OrbMol-v2, 3 runs (7 to 36 atoms): 14 to 283 s each on 4 vCPUs (Intel Xeon).", "PBE0-D3(BJ) relaxations and vibrations, in the DFT code, 2 runs (29 to 36 atoms): 1,091 to 2,246 s each on 16 vCPUs (AMD EPYC).", "single points in four functionals, with PBE0's charges and bond orders, in the DFT code, 3 runs (29 to 36 atoms): 325 to 609 s each on 16 vCPUs (AMD EPYC).", "PBE0-D3(BJ) relaxations and vibrations, in the DFT code (7 atoms): 20 s on 4 vCPUs (AMD EPYC).", "single points in four functionals, with PBE0's charges and bond orders, in the DFT code (7 atoms): 19 s on 4 vCPUs (AMD EPYC).", "PBE0 single points without and with spin–orbit coupling, in the DFT code (36 atoms): 212 s on 16 vCPUs (AMD EPYC).", "CCSD(T), not tried on CPUs once it had given no value on a GPU: 2 s on 4 vCPUs (AMD EPYC).", "PBE0 single points without and with spin–orbit coupling, in the DFT code (29 atoms): 154 s on 8 vCPUs (AMD EPYC).", "CCSD(T) in a triple-zeta basis, and MP2 in a quadruple-zeta one, in the DFT code (29 atoms): 145 s on one H200.", "PBE0 single points without and with spin–orbit coupling, in the DFT code (7 atoms): 6 s on 4 vCPUs (AMD EPYC).", "CCSD(T) in a triple-zeta basis, and MP2 in a quadruple-zeta one, in the DFT code (7 atoms): 9 s on 4 vCPUs (AMD EPYC).", "PBE0-D3(BJ) single points of the two unrelaxed fragments, in the DFT code (29 atoms): 49 s on 8 vCPUs (AMD EPYC)."]}